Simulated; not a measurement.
{"material": "amorphous C₉₅H₅ at 3.254 g/cm³", "family": "covalent amorphous films", "design": {"base": "C", "second": "H", "second_percent": 5, "third": null, "third_percent": 0, "fourth": null, "fourth_percent": 0, "packing": 96}, "nominal_atomic_percent": {"C": 95.0, "H": 5.0}, "method": "One cell of this glass, which learned potentials quenched from the melt and DFT then relaxed. One cell's values scatter about the glass's. Springs hindered gas molecules from forming while it was hot, and where there is Si they also hinder any O from bonding to C or H. The density is an input. So fast a quench leaves far more dangling bonds than a real film has, and the composition may really crystallise or unmix. VASP then calculated the cells in r²SCAN+rVV10 at one k-point, without spin. A cell counts as relaxed if no force is over 0.15 eV/Å. A learned potential proposes how the ions follow a strain or a field, and directions in which it slides are pinned. That can leave one cell's modulus a fifth too high. The moduli are Voigt's averages, an upper bound. Neighbours are counted within 0.4 Å of the sum of their covalent radii but not across four-membered rings, and their means are over the atoms other than hydrogen. The mean bond length averages each kind of bond's median, and leaves out bonds to hydrogen. The formation energy is from the elements' crystals and molecules, whose runs had their own cutoff and k-meshes, with no correction. The electrons' responses are plain r²SCAN's. The spectrum is of independent electrons on a finer mesh, with the empty bands raised by HSE06's shift. The index is at 633 nm, from ε∞ in a finite field, with that spectrum's dispersion. A defect's absorption can pull a cell's index below √ε∞.", "check_against_measurements": {"summary": "Against measurements on deposited films, at their measured densities, this method's mean error, and its root-mean-square error in a change, were: Young's modulus 15% high and 31% (9 cases, and 4 with no value); index 31% high and 76% (10 cases, and 7 with no value); dielectric constant κ 4% low and 23% (13 cases, and 1 with no value). Over amorphous materials of all sorts, they were 1% high and 2% for 50 bond lengths, and 1% high and 13% for 53 coordination numbers. The index did no better than predicting no change. No formation energy or thermal conductivity was compared.", "properties": {"Young's modulus": {"bar": "missed, with an error in a change of 31%, against a bar of 22% and 143% for predicting no change", "least_change_taken_as_resolved": "37%"}, "dielectric constant κ": {"bar": "missed, with an error in a change of 23%, against a bar of 15% and 40% for predicting no change", "least_change_taken_as_resolved": "27%"}, "mean bond length": {"bar": "missed, with an error in a change of 2.7% among films, against a bar of 2% and 22% for predicting no change", "least_change_taken_as_resolved": "4%"}, "mean coordination number": {"bar": "missed, with an error in a change of 13% (15% among films), against a bar of 10% and 69% for predicting no change", "least_change_taken_as_resolved": "17%"}}, "failed": {"refractive index": "an error in a change of 76%, against a bar of 3.5% and 18% for predicting no change"}}, "atoms_in_the_cell": {"C": 100, "H": 6}, "density_g_per_cm3": 3.254, "youngs_modulus_gpa": 772.365, "mean_coordination": 3.8, "mean_bond_length_angstrom": 1.515, "formation_energy_ev_per_atom": 0.638, "pressure_gpa": 22.111, "bulk_modulus_gpa": 405.13, "shear_modulus_gpa": 326.649, "failures": [], "structure_from_the_learned_potential": {"cubic_cell_side_angstrom": 8.509, "positions_angstrom": {"C": [[6.374, 7.392, 0.47], [1.992, 8.096, 1.527], [1.762, 7.823, 6.187], [8.063, 3.911, 1.684], [2.647, 7.28, 5.092], [8.054, 1.762, 4.338], [5.385, 8.167, 3.611], [0.643, 6.846, 6.248], [5.466, 6.217, 8.461], [6.689, 4.895, 6.319], [5.601, 8.424, 0.825], [2.911, 1.614, 8.478], [3.401, 0.159, 8.036], [6.078, 3.855, 3.828], [3.371, 0.004, 1.946], [5.195, 3.67, 8.398], [1.492, 6.988, 3.993], [1.335, 4.607, 6.442], [2.13, 6.178, 2.856], [0.403, 6.328, 4.836], [5.313, 1.757, 7.281], [3.27, 8.465, 4.486], [4.577, 2.011, 4.607], [2.134, 2.197, 4.141], [2.938, 3.876, 2.749], [5.973, 5.884, 2.692], [5.365, 8.286, 5.188], [0.721, 2.702, 4.524], [2.779, 5.92, 0.445], [4.175, 8.04, 0.752], [3.939, 7.816, 3.25], [2.84, 4.406, 6.925], [6.12, 1.328, 1.112], [0.737, 4.935, 5.096], [0.435, 4.052, 4.14], [4.956, 3.232, 6.991], [7.567, 1.424, 0.853], [2.306, 7.829, 7.551], [3.753, 6.299, 5.421], [4.89, 1.426, 3.214], [1.55, 1.572, 6.683], [1.765, 4.796, 2.612], [5.625, 5.235, 4.074], [7.377, 6.871, 4.521], [8.207, 8.316, 7.878], [3.263, 4.201, 4.189], [3.926, 2.181, 0.826], [7.212, 5.027, 7.689], [2.741, 4.365, 0.011], [6.89, 1.903, 5.301], [4.541, 5.793, 2.085], [3.486, 3.188, 6.43], [1.191, 1.891, 1.86], [6.524, 7.224, 3.233], [0.43, 4.436, 2.77], [4.242, 4.22, 2.01], [6.03, 1.979, 2.495], [2.103, 0.77, 4.36], [4.873, 6.302, 7.131], [2.95, 1.945, 7.027], [1.335, 0.622, 5.634], [8.207, 2.397, 1.863], [3.645, 6.329, 3.114], [3.935, 3.71, 0.669], [3.378, 2.906, 4.882], [0.064, 5.474, 8.307], [1.572, 2.09, 0.416], [1.065, 5.827, 7.227], [7.981, 7.555, 6.675], [4.097, 5.421, 4.275], [6.527, 0.484, 5.62], [6.361, 5.951, 5.194], [2.397, 6.432, 7.682], [5.813, 2.887, 4.921], [6.611, 4.543, 1.686], [1.737, 6.663, 1.4], [6.709, 1.414, 6.774], [0.927, 0.374, 2.152], [0.338, 4.202, 0.458], [4.068, 0.933, 6.835], [7.853, 1.222, 7.878], [0.132, 0.436, 4.731], [4.212, 6.452, 0.798], [8.06, 0.241, 1.637], [4.252, 0.65, 5.377], [7.868, 7.632, 0.661], [2.461, 2.4, 2.703], [5.307, 2.13, 0.221], [3.665, 1.508, 2.216], [7.448, 1.77, 2.971], [0.738, 1.665, 7.74], [5.685, 3.556, 2.428], [6.179, 4.776, 0.203], [1.06, 8.465, 3.637], [7.616, 8.122, 5.348], [5.833, 3.801, 6.087], [1.534, 3.599, 0.332], [0.19, 6.449, 0.983], [5.182, 6.868, 5.802], [3.538, 5.759, 6.782]], "H": [[7.201, 6.853, 6.933], [0.773, 3.783, 6.851], [8.255, 6.038, 1.884], [2.343, 4.602, 4.615], [7.163, 3.968, 3.842], [0.756, 2.745, 5.604]]}}, "structure_relaxed_by_dft": {"cubic_cell_side_angstrom": 8.509, "positions_angstrom": {"C": [[6.361, 7.387, 0.471], [1.992, 8.074, 1.536], [1.747, 7.838, 6.2], [8.074, 3.901, 1.7], [2.649, 7.29, 5.097], [8.055, 1.754, 4.333], [5.378, 8.196, 3.597], [0.635, 6.852, 6.259], [5.471, 6.21, 8.454], [6.711, 4.88, 6.329], [5.596, 8.43, 0.825], [2.917, 1.619, 8.477], [3.387, 0.17, 8.054], [6.081, 3.844, 3.818], [3.376, 8.5, 1.958], [5.205, 3.663, 8.393], [1.495, 6.995, 4.012], [1.333, 4.616, 6.445], [2.145, 6.176, 2.899], [0.39, 6.338, 4.842], [5.304, 1.757, 7.274], [3.269, 8.468, 4.498], [4.584, 2.008, 4.605], [2.134, 2.204, 4.135], [2.933, 3.883, 2.724], [5.975, 5.879, 2.68], [5.372, 8.287, 5.183], [0.712, 2.71, 4.506], [2.787, 5.915, 0.438], [4.165, 8.037, 0.753], [3.936, 7.817, 3.255], [2.84, 4.417, 6.913], [6.115, 1.338, 1.106], [0.661, 4.939, 5.123], [0.422, 4.075, 4.144], [4.952, 3.23, 6.988], [7.564, 1.434, 0.848], [2.283, 7.843, 7.569], [3.763, 6.305, 5.416], [4.904, 1.394, 3.217], [1.542, 1.577, 6.686], [1.765, 4.818, 2.632], [5.632, 5.229, 4.066], [7.383, 6.863, 4.515], [8.165, 8.298, 7.883], [3.268, 4.205, 4.175], [3.931, 2.181, 0.827], [7.249, 4.984, 7.703], [2.754, 4.368, 0.006], [6.891, 1.908, 5.296], [4.541, 5.789, 2.079], [3.481, 3.2, 6.412], [1.199, 1.873, 1.866], [6.553, 7.218, 3.199], [0.399, 4.488, 2.776], [4.246, 4.214, 2.0], [6.017, 1.987, 2.476], [2.104, 0.778, 4.366], [4.878, 6.275, 7.135], [2.95, 1.953, 7.022], [1.326, 0.626, 5.63], [8.21, 2.399, 1.864], [3.646, 6.332, 3.113], [3.945, 3.711, 0.661], [3.389, 2.903, 4.866], [0.077, 5.488, 8.334], [1.577, 2.092, 0.433], [1.068, 5.834, 7.241], [7.963, 7.553, 6.676], [4.107, 5.422, 4.268], [6.535, 0.497, 5.619], [6.365, 5.951, 5.181], [2.396, 6.435, 7.678], [5.813, 2.888, 4.916], [6.606, 4.534, 1.686], [1.735, 6.65, 1.378], [6.715, 1.427, 6.775], [0.93, 0.37, 2.156], [0.356, 4.202, 0.477], [4.063, 0.938, 6.831], [7.843, 1.23, 7.876], [0.129, 0.433, 4.723], [4.207, 6.458, 0.791], [8.044, 0.255, 1.653], [4.257, 0.652, 5.383], [7.858, 7.634, 0.685], [2.454, 2.396, 2.693], [5.305, 2.128, 0.212], [3.664, 1.501, 2.213], [7.454, 1.736, 2.941], [0.741, 1.666, 7.756], [5.678, 3.546, 2.42], [6.188, 4.768, 0.203], [1.069, 8.455, 3.641], [7.609, 8.115, 5.35], [5.83, 3.81, 6.085], [1.553, 3.604, 0.358], [0.196, 6.458, 0.988], [5.198, 6.863, 5.781], [3.532, 5.776, 6.779]], "H": [[7.192, 6.838, 6.942], [0.806, 3.774, 6.87], [8.288, 6.038, 1.915], [2.372, 4.565, 4.63], [7.16, 3.949, 3.819], [0.746, 2.748, 5.589]]}}, "run_times": ["melt and quenches on learned NEPs in LAMMPS, and an anneal on PET-MAD-S 1.6, 6 runs (101 to 106 atoms): 6,155 to 6,632 s each on 4 vCPUs (AMD EPYC).", "r²SCAN+rVV10 relaxation in VASP, 6 runs (101 to 106 atoms): 161 to 1,850 s each on 16 vCPUs (AMD EPYC, Intel Xeon).", "r²SCAN response to a field in VASP, with no result, 3 runs: 66 to 185 s each on 16 vCPUs (AMD EPYC, Intel Xeon).", "r²SCAN+rVV10 elastic constants in VASP, 6 runs (101 to 106 atoms): 411 to 1,973 s each on 16 vCPUs (AMD EPYC, Intel Xeon).", "HSE06 levels in VASP, 4 runs (101 to 106 atoms): 52 to 277 s each on 16 vCPUs (AMD EPYC).", "r²SCAN optical spectrum in VASP, 4 runs (101 to 106 atoms): 226 to 703 s each on 16 vCPUs (AMD EPYC).", "r²SCAN response to a field in VASP (102 atoms): 1,029 s on 16 vCPUs (Intel Xeon).", "r²SCAN+rVV10 force constants in VASP (102 atoms): 640 s on 16 vCPUs (AMD EPYC)."]}